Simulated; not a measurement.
{"formula": "Nb2VFe5B2", "space_group": "P4/mbm", "property": "relaxed structure and formation energy", "method": {"name": "r²SCAN", "program": "dft", "known_error": "On magnetic metals in our tests, it missed measured formation enthalpies by 0.08 eV per atom and volumes by 2% on average. Its competing phases and elements may have used any of our builds. Put on one zero, their energies agreed within 0.13 meV per atom in nine of ten, but about one magnetic run in fifty ended in another state."}, "notes": ["A learned potential took the relaxation's first steps, and DFT finished it. No distortion of lower symmetry was looked for, except any that an order of spins or orbitals brings, so the crystal may be unstable against one.", "The hull is built from a list of measured and predicted phases of these elements, in the same method. Most of those were relaxed by a learned potential and then loosely by DFT, which in a few left the potential's cell as it was.", "In our tests the cohesive energies of 22 transition metals missed by 0.4 eV per atom on average, and a compound carries its elements' errors in proportion.", "The states at the Fermi level are averaged over about 0.1 eV.", "A label such as Fe1 counts that element's sites, in the structure's order.", "Our list of phases has no other structure of this formula, so none was compared.", "r²SCAN puts the magnetic metals Cr, Fe and Co too low in energy beside many of their compounds, so one that has been made can seem unstable, most of all where that element is among its competing phases. In our tests, the formation energies of CoSb, Co₂P, Zr₂Co, HfCo₂, FeGe, FeSi and Cr₃Si lay about 0.1 to 0.2 eV per atom above measured ones, but those of Pt's alloys with Cr or Fe (CrPt₃, FePt, FePt₃ and Fe₃Pt) lay about as far below.", "r²SCAN can give a metal moments that are too large, or that the real one lacks, and can choose the wrong order."], "caution": "Some of these results are doubtful; see the notes after them.", "values": {"formation_energy_eV_per_atom": -0.229, "energy_above_hull_meV_per_atom": 170, "cohesive_energy_eV_per_atom": 5.55, "band_gap_eV": 0.0, "states_at_fermi_level_per_eV_per_atom": 0.39, "unenhanced_sommerfeld_coefficient_mJ_per_K2_per_mol_of_atoms": 0.91, "density_g_per_cm3": 8.1, "volume_Å3_per_atom": 11.03, "magnetic_order": "ferrimagnetic", "kind_of_order_is_decided_in_this_method": false, "net_moment_μB_per_formula_unit": 0.33, "dimensions_of_bonding": 3, "is_polar": false, "nearest_neighbours_Å": {"Fe–B": 2.08, "V–Fe": 2.46, "Nb–B": 2.48}, "neighbours": {"Nb": "3 B (1 at 2.48 and 2 at 2.59 Å), 10 Fe (2 at 2.61, 4 at 2.68 and 4 at 2.73 Å), 2 Nb at 2.98 Å and 2 V at 3.17 Å", "V": "8 Fe at 2.46 Å, 2 V at 2.98 Å and 4 Nb at 3.17 Å", "Fe1": "4 B at 2.08 Å, 4 Fe at 2.50 Å and 4 Nb at 2.61 Å", "Fe2": "2 B at 2.10 Å (91° apart), 2 V at 2.46 Å, 4 Fe (1 at 2.50, 1 at 2.62 and 2 at 2.76 Å) and 4 Nb (2 at 2.68 and 2 at 2.73 Å)", "B": "6 Fe (2 at 2.08 and 4 at 2.10 Å) and 3 Nb (1 at 2.48 and 2 at 2.59 Å)"}, "lowest_mixture_of_other_formulas": [{"formula": "VFe7", "space_group": "I4/mmm", "share_of_atoms": 0.571, "formation_energy_eV_per_atom": -0.08, "structure_is_from": "our own calculations"}, {"formula": "NbB", "space_group": "Cmcm", "share_of_atoms": 0.286, "formation_energy_eV_per_atom": -0.851, "structure_is_from": "the Materials Project"}, {"formula": "Nb2VB2", "space_group": "P4/mbm", "share_of_atoms": 0.143, "formation_energy_eV_per_atom": -0.773, "structure_is_by_analogy": true}], "energy_above_that_mixture_meV_per_atom": 170}, "structure": {"cell": {"a": 8.6, "c": 2.981}, "sites": [["Nb", "4g", 0.176, 0.676, 0], ["V", "2a", 0, 0, 0], ["Fe", "2c", 0, 0.5, 0.5], ["Fe", "8j", 0.0678, 0.2168, 0.5], ["B", "4g", 0.3802, 0.8802, 0]], "relaxed_in": "r²SCAN", "before_relaxation": {"source": "a calculated one from the Alexandria database", "space_group": "P4/mbm", "cell": {"a": 8.709, "c": 2.896}, "sites": [["Nb", "4g", 0.1759, 0.6759, 0], ["V", "2a", 0, 0, 0], ["Fe", "2c", 0, 0.5, 0.5], ["Fe", "8j", 0.0686, 0.2164, 0.5], ["B", "4g", 0.3792, 0.8792, 0]]}}, "notes_on_the_results": {"notes": ["The formation energy is relative to bcc Nb, bcc V, ferromagnetic bcc Fe and α-rhombohedral B.", "The magnetic order is undecided, since the lowest states are too close to rank with confidence."]}, "run_times": {"relaxation_and_ground_state": ["The learned potential PET-OMat, first guess at the structure, which DFT may not use (20 atoms): 9 s on 4 vCPUs (AMD EPYC).", "r²SCAN single point (20 atoms, 40 k-points, spin-polarised): 6.9 min on 4 vCPUs (AMD EPYC).", "r²SCAN single point, 8 runs (spin-polarised, light settings): from 20 s (20 atoms, 162 k-points) to 12 min (40 atoms, 128 k-points) on 16 vCPUs (AMD EPYC), summing to 46 min.", "r²SCAN relaxation, 10 runs: from 16 s (20 atoms, 162 k-points, 9 steps) to 2.8 min (40 atoms, 90 k-points, spin-polarised, 10 steps) on 16 vCPUs (AMD EPYC), summing to 12 min.", "r²SCAN single point (20 atoms, 224 k-points, light settings): 16 s on 4 vCPUs (AMD EPYC).", "r²SCAN single point, 63 runs (spin-polarised): from 12 s (20 atoms, 162 k-points, light settings) to 2.5 min (20 atoms, 224 k-points, light settings) on 16 vCPUs (AMD EPYC), summing to 49 min.", "r²SCAN relaxation, 2 runs (40 atoms, 90 k-points, spin-polarised, 8 steps): 30 to 35 min each on 16 vCPUs (AMD EPYC).", "r²SCAN single point with band energies (20 atoms, 384 k-points, bands at 136 k-points, spin-polarised): 54 s on 16 vCPUs (AMD EPYC).", "Together these used 47 vCPU-hours."]}}